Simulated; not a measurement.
{"formula": "AgP2O6", "space_group": "Cmcm", "property": "magnetic ground state among collinear orders", "method": {"name": "r²SCAN", "program": "dft", "known_error": "On insulators without a U in our tests, it told rightly whether a magnet has a net moment or is an antiferromagnet in 124 of 135, missed measured ordered moments by 0.4 μB on average, and gave an order to 9 of 22 that really have none. Its competing phases and elements may have used one too. Put on one zero, their energies agreed within 0.13 meV per atom in nine of ten, but about one magnetic run in fifty ended in another state."}, "notes": ["The moments are spins alone, and a site's is that within a sphere whose radius is about 0.4 of its atom's shortest bond.", "A label such as O2 counts that element's sites, in the structure's order."], "caution": "Some of these results are doubtful; see the notes after them.", "structure": {"cell": {"a": 10.102, "b": 9.009, "c": 4.985}, "sites": [["Ag", "4c", 0, 0.115, 0.25], ["P", "8g", 0.2176, 0.4134, 0.25], ["O", "8e", 0.3452, 0, 0], ["O", "8g", 0.1346, 0.9259, 0.25], ["O", "8g", 0.1655, 0.2589, 0.25]], "relaxed_in": "r²SCAN", "starting_structure": "a calculated one from the Open Quantum Materials Database"}, "values": {"magnetic_order": "antiferromagnetic", "kind_of_order_is_decided_in_this_method": true, "net_moment_μB_per_formula_unit": 0.0, "site_moments_μB": {"Ag": [0.48, -0.48], "O2": [0.06, -0.06], "O3": [0.05, -0.05]}, "list_of_orders": [{"order": "the ground state's order (spins opposed in all of the Ag–Ag pairs at 3.25 Å and none at 5.98 Å)", "energy_meV_per_magnetic_atom": -64}, {"order": "spins opposed in half of the Ag–Ag pairs at 3.25 Å and half at 5.98 Å", "energy_meV_per_magnetic_atom": -64}, {"order": "spins opposed in none of the Ag–Ag pairs at 3.25 Å and all at 5.98 Å", "energy_meV_per_magnetic_atom": -63}, {"order": "spins opposed in all of the Ag–Ag pairs at 3.25 Å and half at 5.98 Å", "energy_meV_per_magnetic_atom": -32}, {"order": "parallel spins", "energy_meV_per_magnetic_atom": 0}]}, "ground_state": {"method": "r²SCAN", "program": "dft", "energy_above_hull_meV_per_atom": 0}, "notes_on_the_results": {"notes": ["By their coarse meshes of k-points, the list's energies can be several meV off.", "The crystal's relaxation began in space group C2/c with 18 atoms in the primitive cell, and ended within 0.03 Å of the higher symmetry of space group Cmcm.", "Spins are opposed in all of the Ag–Ag pairs at 3.24 Å. The spins form alternating (101) layers, 2.2 Å apart.", "This is the lowest state found from 11 collinear starts. The list's distances and energies, per Ag, are from rougher runs with fewer k-points, on the structure relaxed from parallel spins. With the two compared states relaxed and with the full k-points, this state lies 68 meV per Ag below parallel spins. The list leaves out further states, from −32 up. In the list, the state at 0 is a metal.", "Without a U, the gap in r²SCAN of a compound with moments on an open d shell can be several times too narrow."]}}